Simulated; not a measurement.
{"step": "Rh(Cp)* + H* → Rh* + CpH*", "abbreviations": {"CpH": "cyclopentadiene, C5H6", "Cp": "cyclopentadienyl, C5H5"}, "face": "MnP-type RhSi(011)", "about": "Part of a network of reactions for the thermal atomic layer deposition of RhSi on itself. The slab was cut from the crystal at rev-vdW-DF2's lattice (a = 5.570, b = 3.107, c = 6.393 Å), and is 7.0 Å thick, with its lowest 50% of atoms held and Si outermost. In rev-vdW-DF2 it had the lowest surface energy of 38 endings of 9 low-index faces that aren't polar, each in its smallest cell, at chemical potentials midway between those of the film's equilibria with its two neighbouring solids. In rev-vdW-DF2's tests of this slab with Cl, CO and an adatom, a finer k-mesh than the energies' moved an energy of adsorption by up to 0.02 eV (1.2%), and more held layers by 0.05 eV (3.8%), where the percentages are of those energies' mean size. The film is taken to be this form of the crystal, though it may grow in another, or be amorphous.", "method": "Plane-wave PAW DFT in our DFT code. rev-vdW-DF2 made the structures and vibrations, from starts that learned potentials proposed, and r²SCAN+rVV10, optB88-vdW and RPBE are single points on those structures. optB88-vdW is close kin to rev-vdW-DF2, so their agreement shows little, and RPBE has no dispersion, so it binds large fragments too weakly. A star marks what is adsorbed. Each fragment is alone in its cell on a clean face, where a film that grows is crowded and rough. Energies are electronic, with no zero-point energy unless they say so. The slab is Rh48Si48, with its lowest 48 atoms held, in a cell of 1.58 nm² by 25 Å, with a dipole correction. Its k-mesh is 2×2 shifted for structures and 2×2 shifted for energies, which are extrapolated from a Gaussian smearing of 0.2 eV. Each energy had a search for lower electronic states. rev-vdW-DF2's also tested for a magnet, and the other methods have spin only where it found one. Wavenumbers are with the slab held still, so by the reduced mass the stretch of a bond to one of its atoms is too low, by up to about half where that atom is much the lighter. Reactants and products are each at their lowest found, and apart, from runs that aren't among those timed here. Atoms count as bonded within 1.22 times the sum of their covalent radii plus 0.1 Å, and hollows of different stacking aren't told apart.", "search": "The learned potential PET-MAD began 64 scans, and refined the lowest. Another learned potential climbed from 32 copies of the lowest tops. DFT tried 3 of the lowest paths, and a lower one may exist. Moves between sites and conformers are taken to be faster than the step. One calculator jumped between all these structures, which is the likely cause of any warning on its trajectory's energy.", "known_errors": ["Against 15 barriers of small molecules on Ru, Rh, Ir and NiAl, derived from measurements (three are those of functionals that match molecular beams, one of them RPBE), the mean absolute error was 0.41 eV (46% of the mean size) in rev-vdW-DF2, 0.50 (55%) in r²SCAN+rVV10, 0.35 (39%) in optB88-vdW and 0.16 (18%) in RPBE. On average rev-vdW-DF2 put the 7 from the gas 0.56 eV (77%) too low, the 5 splittings on the surface 0.29 eV (31%) too low and the 3 recombinations 0.28 eV (22%) too high. In rev-vdW-DF2, 29 differences between them of over 0.2 eV (0.87 on average) were 58% off, and 86% had the right sign. So rev-vdW-DF2 missed our pass mark (0.2 eV and 25%, with differences under 50% off and 85% right in sign). RPBE met it. Trends between faces are barely tested. No measured case had a halogen, a precursor or a large ligand, or was on Mo or a silicide.", "In all 26 whole reactions that were checked against tabulated enthalpies (of metal halides, carbonyls and RuO₄), all four methods put the way from the gaseous precursor to the film too far uphill, by a mean 1.6 to 1.9 eV a molecule (47% to 57% of the mean size). Their spread doesn't show this error, and how it's shared among the steps is unknown.", "A random 162 steps were searched again on PET-MAD alone, about three times as hard and from another seed. In rev-vdW-DF2 its top was over 0.1 eV lower (about 14% of a typical barrier) in 24, and that much higher in 11. Only 10 of the lower ones were converged saddles that lead to the products, and those were at most 0.5 eV lower.", "As a test of the program alone, VASP made r²SCAN+rVV10 single points on the same structures for 1099 steps of smaller fragments without spin. Its barriers differed from our DFT code's by a mean 0.004 eV (0.6% of their mean size), and by at most 0.03."], "outcome": "On the lowest proposed path DFT couldn't converge this step's saddle, so the barrier is only an estimate, which may be too high or too low. The top is no stationary point: DFT relaxed it with its reacting coordinates held where PET-MAD's path was highest, and with springs on any other bond within the adsorbate that was about to part. Its distances from the slab were held too, as a first relaxation slid away from that point or was otherwise unsound. ", "reaction_energy_eV": {"rev-vdW-DF2": 0.77, "r²SCAN+rVV10": 0.95, "optB88-vdW": 0.74, "RPBE": 1.24, "range": "0.50 eV, 54% of their mean size (0.21 eV without RPBE)", "signs": "agree"}, "in_rev-vdW-DF2": {"apart": {"Rh(Cp)*": "Rh to 2 Rh and 2 Si", "H*": "H to 1 Si", "Rh*": "Rh to 4 Rh and 2 Si", "CpH*": "C to 1 Rh (×2); C to 1 Si (×2)"}, "at_the_top": {"bonds_to_the_slab_Å": {"Rh1–Si(s)": [2.29, 3.04], "Rh1–Rh(s)": [2.64], "C4–Si(s)": [1.94]}, "own_bonds_Å": {"Rh1–C2": 2.26, "C2–C4": 1.54, "Rh1–C6": 2.17, "C4–C6": 1.52, "Rh1–C8": 2.23, "C6–C8": 1.43, "Rh1–C10": 2.23, "C2–C10": 1.47, "C8–C10": 1.42, "Rh1–H12": 1.74}, "bader_charge_e": -0.65, "bader_charges_e": {"Rh1": -0.08, "C2": -0.08, "C4": -0.55, "C6": -0.07, "C8": -0.07, "C10": -0.09}, "work_function_eV": {"clean": 4.84, "with_it": 4.19}, "d_band_centre_of_the_bonded_atoms_when_clean_eV": -2.08, "largest_move_of_a_slab_atom_Å": 0.26, "wavenumbers_cm-1": "875i 29 76 111 148 190 221 322 345 375 540 626 750 761 770 836 859 875 906 938 990 1018 1036 1053 1066 1170 1215 1278 1347 1381 1553 2844 3054 3092 3121 3143", "structure_Å": "Rh1 0.00 0.00 1.86; C2 -1.08 -1.77 2.75; H3 -1.03 -2.86 2.83; C4 -2.33 -1.08 2.19; H5 -3.28 -1.48 2.61; C6 -2.00 0.34 2.62; H7 -2.59 1.20 2.29; C8 -1.13 0.36 3.75; H9 -0.93 1.20 4.41; C10 -0.52 -0.92 3.82; H11 0.23 -1.25 4.54; H12 -0.11 -1.72 1.65; Rh(s) -0.02 -0.90 -0.62; Si(s) 0.27 1.54 0.19; Si(s) -2.29 -1.17 0.25"}}, "run_times": ["a search for a fragment's poses with the learned potential PET-MAD (107 atoms): 421 s on 16 vCPUs (AMD EPYC).", "a search for a step's saddles with the learned potential PET-MAD (108 atoms): 4,564 s on 16 vCPUs (AMD EPYC).", "rev-vdW-DF2 search for a saddle and its ends in our DFT code, with the learned potential PET-MAD choosing the steps (108 atoms): 8,304 s on 16 vCPUs (AMD EPYC).", "rev-vdW-DF2 relaxation of a slab in our DFT code (96 atoms): 34 s on 16 vCPUs (AMD EPYC).", "rev-vdW-DF2 single point on a slab in our DFT code, with a search for lower electronic states, 3 runs (96 to 108 atoms): 30 to 320 s each on 16 vCPUs (AMD EPYC).", "r²SCAN+rVV10 single point on a slab in our DFT code, with a search for lower electronic states, 2 runs (96 to 108 atoms): 138 to 165 s each on 16 vCPUs (AMD EPYC).", "optB88-vdW single point on a slab in our DFT code, with a search for lower electronic states, 2 runs (96 to 108 atoms): 26 to 79 s each on 16 vCPUs (AMD EPYC).", "RPBE single point on a slab in our DFT code, with a search for lower electronic states, 2 runs (96 to 108 atoms): 19 to 30 s each on 16 vCPUs (AMD EPYC).", "searches for saddles and their ends with a learned potential, and not DFT (108 atoms): 10 s on one shared H100.", "rev-vdW-DF2 relaxation of a held top in our DFT code, with the learned potential PET-MAD choosing the steps (108 atoms): 213 s on 16 vCPUs (Intel Xeon).", "rev-vdW-DF2 force constants of an adsorbate by finite differences in our DFT code, 2 runs (108 atoms): 885 to 2,941 s each on 16 vCPUs (AMD EPYC, Intel Xeon)."]}